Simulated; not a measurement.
{"formula": "V2O3F", "space_group": "Amm2", "property": "electric field gradients and quadrupole couplings", "method": {"name": "r²SCAN+U (U = 1 eV on V)", "program": "dft", "known_error": "In our tests on 74 crystals, none a known magnet or with a U, 83 quadrupole couplings lay typically 10% from the measured ones, but small ones can be far off, and in four salts with nearly degenerate d orbitals Fe's Mössbauer splittings were mostly 1.6 to 3 times too large."}, "notes": ["The gradients are for atoms at rest. Vzz is the tensor's principal value of largest size. A coupling is the size of eQVzz/h, for the isotope's tabulated quadrupole moment Q (Stone, IAEA, INDC(NDS)-0833, 2021). A site's number counts its element's sites in the structure's order.", "The gradients are those of the magnetic state, whose order, uneven filling of the orbitals or slight distortion can give a site a gradient or an asymmetry that the structure's symmetry forbids. Where it makes a site's atoms differ, the largest is given. An NQR line leaves out the hyperfine field of that order, which would split it.", "The remaining notes are on the crystal's structure and ground state.", "In our tests on oxides, the gap in r²SCAN with a U missed measured ones by 0.5 eV on average, and was about as often too wide as too narrow.", "r²SCAN+U can choose the wrong magnetic order, or give one to a crystal that really has none."], "caution": "Some of these results are doubtful; see the notes after them.", "values": {"sites": {"V1": {"Vzz_1e21_V_per_m2": 12.6, "asymmetry": 0.11, "Vzz_axis": "along c (towards a neighbouring O)", "isotope": "51V", "quadrupole_coupling_size_MHz": 15.9, "highest_NQR_line_MHz": 3.4}, "V2": {"Vzz_1e21_V_per_m2": 7.42, "asymmetry": 0.3, "Vzz_axis": "along c", "isotope": "51V", "quadrupole_coupling_size_MHz": 9.34, "highest_NQR_line_MHz": 1.98}, "V3": {"Vzz_1e21_V_per_m2": 8.22, "asymmetry": 0.45, "Vzz_axis": "at 90° to its shortest bond (to O)", "isotope": "51V", "quadrupole_coupling_size_MHz": 10.3, "highest_NQR_line_MHz": 2.17}, "V4": {"Vzz_1e21_V_per_m2": 12.6, "asymmetry": 0.11, "Vzz_axis": "along c (towards a neighbouring O)", "isotope": "51V", "quadrupole_coupling_size_MHz": 15.9, "highest_NQR_line_MHz": 3.4}, "V5": {"Vzz_1e21_V_per_m2": 8.3, "asymmetry": 0.48, "Vzz_axis": "at 90° to its shortest bond (to O)", "isotope": "51V", "quadrupole_coupling_size_MHz": 10.4, "highest_NQR_line_MHz": 2.18}, "V6": {"Vzz_1e21_V_per_m2": 12.9, "asymmetry": 0.11, "Vzz_axis": "along c (towards a neighbouring O)", "isotope": "51V", "quadrupole_coupling_size_MHz": 16.3, "highest_NQR_line_MHz": 3.48}, "O1": {"Vzz_1e21_V_per_m2": 2.73, "asymmetry": 0.97, "isotope": "17O", "quadrupole_coupling_size_MHz": 1.69, "highest_NQR_line_MHz": 0.449}, "O2": {"Vzz_1e21_V_per_m2": 2.72, "asymmetry": 0.96, "isotope": "17O", "quadrupole_coupling_size_MHz": 1.69, "highest_NQR_line_MHz": 0.449}, "O3": {"Vzz_1e21_V_per_m2": 2.78, "asymmetry": 0.89, "isotope": "17O", "quadrupole_coupling_size_MHz": 1.72, "highest_NQR_line_MHz": 0.464}, "O4": {"Vzz_1e21_V_per_m2": -1.67, "asymmetry": 0.47, "isotope": "17O", "quadrupole_coupling_size_MHz": 1.03, "highest_NQR_line_MHz": 0.298}, "O5": {"Vzz_1e21_V_per_m2": -1.73, "asymmetry": 0.45, "isotope": "17O", "quadrupole_coupling_size_MHz": 1.07, "highest_NQR_line_MHz": 0.31}, "O6": {"Vzz_1e21_V_per_m2": -1.71, "asymmetry": 0.42, "isotope": "17O", "quadrupole_coupling_size_MHz": 1.06, "highest_NQR_line_MHz": 0.308}, "F1": {"Vzz_1e21_V_per_m2": -7.25, "asymmetry": 0.2}, "F2": {"Vzz_1e21_V_per_m2": -7.22, "asymmetry": 0.18}, "F3": {"Vzz_1e21_V_per_m2": -7.38, "asymmetry": 0.33}}}, "structure": {"cell": {"a": 14.759, "b": 6.277, "c": 6.903}, "sites": [["V", "2a", 0, 0, 0], ["V", "2b", 0.5, 0, 0.4395], ["V", "4c", 0.1, 0, 0.4453], ["V", "4c", 0.1997, 0, 0.8906], ["V", "4c", 0.3003, 0, 0.4462], ["V", "4c", 0.3995, 0, 0.9973], ["O", "2a", 0, 0, 0.2504], ["O", "4c", 0.1999, 0, 0.6403], ["O", "4c", 0.4002, 0, 0.2495], ["O", "4e", 0.5, 0.1935, 0.9501], ["O", "8f", 0.0999, 0.1929, 0.9454], ["O", "8f", 0.2996, 0.193, 0.9444], ["F", "2a", 0, 0, 0.6387], ["F", "4c", 0.2003, 0, 0.2524], ["F", "4c", 0.3996, 0, 0.6397]], "relaxed_in": "r²SCAN+U (U = 1 eV on V)", "starting_structure": "a calculated one from the Materials Project"}, "ground_state": {"method": "r²SCAN+U", "program": "dft", "energy_above_hull_meV_per_atom": 1, "magnetic_order": "ferromagnetic"}, "notes_on_the_results": {"notes": ["By Löwdin's projections, V1's d orbitals hold 3.17 electrons, and dxy + dx²−y² − (dxz + dyz)/2 − dz² is +0.54, with z along the axis of Vzz; V4's d orbitals hold 3.17 electrons, and dxy + dx²−y² − (dxz + dyz)/2 − dz² is +0.53, with z along the axis of Vzz; V6's d orbitals hold 3.17 electrons, and dxy + dx²−y² − (dxz + dyz)/2 − dz² is +0.54, with z along the axis of Vzz. These counts move charge from anions to cations, so they compare only between sites with like neighbours, and to about 0.03 electron. A positive imbalance makes Vzz more positive, but uneven p orbitals, which aren't counted, often outweigh it.", "Where the asymmetry is near 1, Vzz's sign and axis say little.", "The remaining notes are on the crystal's structure and ground state.", "The electrons with a U may settle in several states, and this is the lowest that a search found in this cell."]}, "run_times": {"this_property": ["r²SCAN+U single point with electric field gradients (30 atoms, 120 k-points, spin-polarised): 1.8 min on 16 vCPUs (Intel Xeon).", "r²SCAN+U single point (30 atoms, 120 k-points, spin-polarised): 2.1 min on 16 vCPUs (Intel Xeon).", "Together these used 63 vCPU-minutes."]}}